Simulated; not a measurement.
{"series": "Capture at the (0/-1) level of Cl on a group-IV site, in several hosts", "what_changes": "the host", "about": "These values are gathered from the members' own records, and the series may have further members that aren't given here. A pair of members is compared in the methods that have both. The methods disagree on it if two put it in opposite orders, each by more than any stated margin, and it's otherwise too close to tell if one is within that margin. Signs are counted likewise. A percentage is null where the mean size is within the margin. Agreement between methods doesn't show that they're right.", "quantities": [{"quantity": "the level above the valence band, in eV", "methods_and_checks": ["DFT, in supercells of 120 to 224 sites, with the screened hybrid HSE06, r²SCAN with 1/ε∞ of exact exchange (DD-r²SCAN), the middle-range hybrid HISS and plain r²SCAN. Each has its own band edges and its own curves, along the line between the two charges' minima. A small v is a vacancy. HSE06's levels passed their lab check, missing 55 measured ones, mostly in Si, Ge and GaN, by 0.13 eV on average (10% of the gap), while HISS's and r²SCAN's failed it. HSE06's differences within a host missed by 0.14 eV, nearly their own mean size, its only three in oxides were about 0.4 eV too shallow, and no gate oxide or silicon nitride was checked."], "members": [{"member": "Cl_C in 4H-SiC", "note": "It lies on the hexagonal site of C.", "HSE06": 2.81, "DD-r²SCAN": 2.99, "HISS": 3.21, "r²SCAN": 2.41}, {"member": "Cl_C in diamond", "note": "Its own record has further notes.", "HSE06": 3.97, "DD-r²SCAN": 4.2, "HISS": 4.55, "r²SCAN": 3.42}], "agreement": {"margin": 0.03, "all methods": {"on_each_member's_sign": {"agree": 2, "disagree": 0}, "on_each_pair's_order": {"agree": 1, "disagree": 0}}, "DD-r²SCAN against HSE06": {"on_each_member's_sign": {"agree": 2, "disagree": 0}, "on_each_pair's_order": {"agree": 1, "disagree": 0}, "mean_difference": 0.205, "mean_absolute_difference_as_percent_of_the_mean_size": 6.0, "mean_absolute_difference_in_changes_between_members_as_percent_of_their_mean_size": 4.3}, "HISS against HSE06": {"on_each_member's_sign": {"agree": 2, "disagree": 0}, "on_each_pair's_order": {"agree": 1, "disagree": 0}, "mean_difference": 0.49, "mean_absolute_difference_as_percent_of_the_mean_size": 14.5, "mean_absolute_difference_in_changes_between_members_as_percent_of_their_mean_size": 15.5}, "r²SCAN against HSE06": {"on_each_member's_sign": {"agree": 2, "disagree": 0}, "on_each_pair's_order": {"agree": 1, "disagree": 0}, "mean_difference": -0.475, "mean_absolute_difference_as_percent_of_the_mean_size": 14.0, "mean_absolute_difference_in_changes_between_members_as_percent_of_their_mean_size": 12.9}}}, {"quantity": "the mean of the two charges' relaxation energies, in eV", "methods_and_checks": ["DFT, in supercells of 120 to 224 sites, with the screened hybrid HSE06, r²SCAN with 1/ε∞ of exact exchange (DD-r²SCAN), the middle-range hybrid HISS and plain r²SCAN. Each has its own band edges and its own curves, along the line between the two charges' minima. A small v is a vacancy. These missed their lab check: 20 in HSE06, mostly in GaN, were too large by 0.17 eV on average (53% of their mean), as an offset and not a factor, though changes within a host were good to 28%."], "members": [{"member": "Cl_C in 4H-SiC", "note": "It lies on the hexagonal site of C.", "HSE06": 0.5, "DD-r²SCAN": 0.54, "r²SCAN": 0.46}, {"member": "Cl_C in diamond", "note": "Its own record has further notes.", "HSE06": 0.45, "DD-r²SCAN": 0.45, "HISS": 0.49}]}, {"quantity": "the classical barrier to capturing an electron, in eV, where the level is in the gap and the curves give one under 2.5", "methods_and_checks": ["DFT, in supercells of 120 to 224 sites, with the screened hybrid HSE06, r²SCAN with 1/ε∞ of exact exchange (DD-r²SCAN), the middle-range hybrid HISS and plain r²SCAN. Each has its own band edges and its own curves, along the line between the two charges' minima. A small v is a vacancy. These missed their lab check: half of 16 in HSE06 were 0.12 to 2.3 eV where the measured activation energy is under 0.09, so a high one doesn't show that the real capture is slow."], "members": [{"member": "Cl_C in 4H-SiC", "note": "It lies on the hexagonal site of C.", "HSE06": 0.01, "DD-r²SCAN": 0.0, "HISS": 0.0, "r²SCAN": 0.04}, {"member": "Cl_C in diamond", "note": "Its own record has further notes. HSE06's, HISS's and r²SCAN's rest on an extended curve."}]}]}